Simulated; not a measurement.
{"formula": "Eu(OH)2Cl", "space_group": "P2_1/m", "property": "relaxed structure and formation energy", "method": {"name": "r²SCAN", "program": "dft", "known_error": "On oxides and halides in our tests, it missed measured formation enthalpies by 0.07 eV per atom and volumes by 1% on average. Its competing phases and elements may have used any of our builds. Put on one zero, their energies agreed within 0.13 meV per atom in nine of ten, but about one magnetic run in fifty ended in another state."}, "notes": ["A learned potential took the relaxation's first steps, and DFT finished it. No distortion of lower symmetry was looked for, except any that an order of spins or orbitals brings, so the crystal may be unstable against one.", "The hull is built from a list of measured and predicted phases of these elements, in the same method. Most of those were relaxed by a learned potential and then loosely by DFT, which in a few left the potential's cell as it was.", "The formation energy leaves out zero-point energy, which matters with so much hydrogen.", "A label such as O1 counts that element's sites, in the structure's order.", "r²SCAN puts Eu's filled 4f levels too high, which narrows the gap of a compound of divalent Eu or closes it, and its volume can be 5% too small. It also binds trivalent Eu too weakly, by about 0.6 eV for each Eu atom beyond its usual error, in our test against measurement.", "Beside the open 4f shell of trivalent Ce, Eu or Yb, the gap in r²SCAN usually opens at the 4f levels, and was 4 to 8 times too narrow in our tests on five oxides.", "r²SCAN can choose the wrong magnetic order, or give one to a crystal that really has none."], "caution": "Some of these results are doubtful; see the notes after them.", "values": {"formation_energy_eV_per_atom": -2.012, "energy_above_hull_meV_per_atom": 0, "cohesive_energy_eV_per_atom": 4.32, "band_gap_eV": 0.32, "gap_is_direct": false, "least_direct_gap_eV": 0.35, "density_g_per_cm3": 5.03, "volume_Å3_per_atom": 12.19, "magnetic_order": "ferromagnetic", "kind_of_order_is_decided_in_this_method": false, "net_moment_μB_per_formula_unit": 6.0, "dimensions_of_bonding": 3, "is_polar": false, "nearest_neighbours_Å": {"O–H": 0.97, "Eu–O": 2.37, "H–Cl": 2.51}, "neighbours": {"Eu": "6 O at 2.37 to 2.46 Å and 3 Cl (2 at 2.97 and 1 at 3.17 Å)", "O1": "1 H at 0.97 Å and 3 Eu (1 at 2.37 and 2 at 2.46 Å)", "O2": "1 H at 0.97 Å and 3 Eu (2 at 2.41 and 1 at 2.43 Å)", "H1": "1 O at 0.97 Å, facing 2 Cl at 2.51 Å (O–H···Cl 123°)", "H2": "1 O at 0.97 Å, facing 1 Cl at 2.76 Å (O–H···Cl 168°)", "Cl": "2 H at 2.51 Å (bonded to other atoms) and 3 Eu (2 at 2.97 and 1 at 3.17 Å)"}, "shortest_distances_of_other_pairs_Å": {"Eu–Eu": 3.8}, "lowest_mixture_of_other_formulas": [{"formula": "H2O", "space_group": "Cmc2_1", "share_of_atoms": 0.5, "formation_energy_eV_per_atom": -1.045, "structure_is_from": "the Materials Project"}, {"formula": "EuOCl", "space_group": "P4/nmm", "share_of_atoms": 0.5, "formation_energy_eV_per_atom": -2.894, "structure_is_from": "the Materials Project"}], "energy_above_that_mixture_meV_per_atom": -42}, "structure": {"cell": {"a": 6.124, "b": 3.804, "c": 6.797, "beta": 112.51}, "sites": [["Eu", "2e", 0.1898, 0.25, 0.3699], ["O", "2e", 0.0772, 0.25, 0.6672], ["O", "2e", 0.6045, 0.25, 0.4228], ["H", "2e", 0.2001, 0.25, 0.8083], ["H", "2e", 0.6139, 0.25, 0.2841], ["Cl", "2e", 0.7417, 0.25, 0.9363]], "relaxed_in": "r²SCAN", "before_relaxation": {"source": "a calculated one, made by putting other elements into a structure from the Materials Project or the Crystallography Open Database and relaxing it with the learned potential PET-OMat", "space_group": "P2_1/m", "cell": {"a": 6.351, "b": 3.876, "c": 6.791, "beta": 112.16}, "sites": [["Eu", "2e", 0.1969, 0.25, 0.3787], ["O", "2e", 0.062, 0.25, 0.6664], ["O", "2e", 0.5972, 0.25, 0.4124], ["H", "2e", 0.1741, 0.25, 0.8129], ["H", "2e", 0.5997, 0.25, 0.2691], ["Cl", "2e", 0.7468, 0.25, 0.9424]]}}, "notes_on_the_results": {"notes": ["Another state ties with parallel spins, which are shown by convention.", "Through its 6 O and 3 Cl, Eu shares faces with 2 Eu, and edges with 6 Eu.", "The formation energy is relative to distorted bcc Eu (antiferromagnetic in r²SCAN), O₂ molecules, H₂ molecules and Cl₂ molecules.", "Another structure of this formula, one built by analogy with a form of SmO₂H₂Cl, in space group Pnma, lies 3 meV per atom above the crystal, which counts as a tie, and has nearly the same volume.", "The relaxed crystal is itself among the listed phases, one built by analogy with a form of NdO₂H₂Cl.", "Its Eu has a moment of about 6 μB, which marks it as trivalent, or nearly so. The real trivalent ion has no moment in its ground state, since its orbital moment, which is left out here, cancels its spin. r²SCAN also puts its one empty majority-spin 4f level at or just above the Fermi level, which closes any real gap or makes it far too narrow.", "The magnetic order is undecided, since the lowest states are too close to rank with confidence.", "The gap depends on the order: in r²SCAN and on the same k-points, another state, with opposed spins and no net moment, has a gap that is 0.16 eV wider.", "The band gap is indirect, from a point near k = (0.5, 0.25, 0) to the zone-boundary point k = (0.5, 0, −0.5). Both edges of the gap belong to the majority spin. The least direct gap within one spin lies at a point near k = (0.5, 0.22, 0). Here k is in the reciprocal axes of the conventional cell."]}, "run_times": {"relaxation_and_ground_state": ["r²SCAN single point, 7 runs (12 atoms, spin-polarised): from 10 s (60 k-points) to 23 s (96 k-points, light settings) on 4 vCPUs, summing to 85 s.", "r²SCAN single point, 17 runs (spin-polarised): from 4 s (24 atoms, 50 k-points, light settings) to 18 s (24 atoms, 144 k-points) on 16 vCPUs (AMD EPYC), summing to 3.5 min.", "r²SCAN relaxation (12 atoms, 120 k-points, spin-polarised, 8 steps): 20 s on 16 vCPUs (AMD EPYC).", "r²SCAN single point with band energies, 3 runs (12 atoms, 288 k-points, spin-polarised): from 13 s (bands at 30 k-points) to 19 s (bands at 254 k-points) on 16 vCPUs, summing to 46 s.", "Together these used 79 vCPU-minutes."]}}